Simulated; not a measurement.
{"formula": "Ca4MgGa", "space_group": "C2/c", "property": "orbital make-up of the electronic states", "method": {"name": "r²SCAN, with Löwdin's projections of the states", "program": "our DFT code", "known_error": "In our tests on 61 crystals, our DFT code and VASP agreed within 0.05 eV on a centre and 1 point on a share nine times in ten, but another choice of orbitals often changes a share by 10 to 60% of itself, and typically moves a centre by 0.1 eV, or by 0.3 for an early metal's d and 0.7 for a metal's p."}, "notes": ["Our DFT code projects the states on free atoms' orbitals, made orthogonal by Löwdin's method, and our own script averages over energy, so counts and shares are approximate.", "A shell's centre is the mean energy of the middle 80% of its filled states, over all its element's atoms, and its marks are the means around their 10% and 90% points. Its count includes its share of the bonds, so a formally empty shell has one too.", "Energies are from the Fermi level, and states are counted down to −17 eV. A shell may have gaps between its marks, so its centre is a mean and needn't be a level. Weight in a distant band can pull a mark far out, and the centre too.", "Densities of states are of both spins, and are converged to about 5%, except beside narrow peaks and in dips. Those at the Fermi level are averaged over about 0.1 eV, so beside a steep edge they take in its tail.", "The rest of the states lies in shells that aren't named, such as most elements' outer s, or in no orbital, as between the atoms. Most metals' empty p shells aren't projected on, so their neighbours' counts and shares take in part of that weight.", "The empty d shell of Ca is projected on for the shares, and not for the counts.", "The d shell of Ca is wide enough to take in part of the neighbours' states, so its weight at the Fermi level can be too high."], "structure": {"cell": {"a": 9.487, "b": 14.136, "c": 6.442, "beta": 108.7}, "sites": [["Ca", "8f", 0.1066, 0.1717, 0.0535], ["Ca", "8f", 0.2166, 0.4195, 0.3682], ["Mg", "4e", 0, 0.6231, 0.25], ["Ga", "4e", 0, 0.9999, 0.25]], "relaxed_in": "r²SCAN", "starting_structure": "a calculated one from the Alexandria database"}, "values": {"filled_shells": {"Ga 4s": {"electrons_per_atom": 1.7, "centre_eV": -5.58, "lower_mark_eV": -7.0, "upper_mark_eV": -2.3}, "Ga 4p": {"electrons_per_atom": 3.4, "centre_eV": -1.15, "lower_mark_eV": -3.3, "upper_mark_eV": -0.2}}, "states_at_the_fermi_level_per_eV_per_atom": 1.0, "mean_states_per_eV_per_atom_in_ranges_from_the_fermi_level": {"−1.5 to 0 eV": 0.68, "−0.3 to 0 eV": 1.01, "0 to 0.3 eV": 0.89, "0 to 1.5 eV": 0.89}, "shares_at_the_fermi_level_percent": {"Ca 3d": 55, "Ga 4p": 16, "the rest": 28}, "states_at_the_fermi_level_per_eV_per_atom_of_its_element": {"Ca 3d": 0.83, "Ga 4s": 0.019, "Ga 4p": 0.96}}, "ground_state": {"method": "r²SCAN", "program": "our DFT code", "energy_above_hull_meV_per_atom": 71, "magnetic_order": "none"}, "notes_on_the_results": {"notes": ["Within 1.5 eV of the Fermi level the density of states, per eV and atom and averaged over about 0.1 eV, is highest (1.36) at +1.40 eV. Within 1.5 eV of the Fermi level it is lowest (0.41) at −1.40 eV."]}, "run_times": {"this_property": ["Our DFT code, r²SCAN single point with density of states, 2 runs (12 atoms, 150 k-points, 891-point k-mesh for the density of states): 60 to 68 s each on 16 vCPUs.", "Of these, the runs added for the analysis of the shells (methods run: r²SCAN) used 18 vCPU-minutes.", "Of these, the runs added for the analysis of the Fermi level (methods run: r²SCAN) used 16 vCPU-minutes.", "A calculation may also rest on runs that weren't added for it."]}}